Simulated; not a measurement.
{"formula": "WCo5Ga4", "space_group": "P4/mmm", "property": "magnetic moments under pressure", "method": {"name": "r²SCAN, from cells of slightly less and more volume with the shape and atoms relaxed, at 0 K", "program": "dft", "known_error": "In our tests of r²SCAN on three strongly magnetic metals, the net moment's fall with pressure was within 12% of the measured one in two of them, but three times too small in YFe₂, and in 29 crystals whose d ln m/d ln V was 1 or more, another meta-GGA found no magnetic order in half, and typically differed by a factor of two in the rest."}, "notes": ["The values leave out spin–orbit coupling.", "The remaining notes are on the crystal's structure and ground state.", "r²SCAN puts the magnetic metals Cr, Fe and Co too low in energy beside many of their compounds, so one that has been made can seem unstable, most of all where that element is among its competing phases.", "r²SCAN can give a metal moments that are too large, or that the real one lacks, and can choose the wrong order."], "structure": {"cell": {"a": 2.806, "c": 15.276}, "sites": [["W", "1a", 0, 0, 0], ["Co", "1d", 0.5, 0.5, 0.5], ["Co", "2h", 0.5, 0.5, 0.1116], ["Co", "2h", 0.5, 0.5, 0.3077], ["Ga", "2g", 0, 0, 0.2109], ["Ga", "2g", 0, 0, 0.4037]], "relaxed_in": "r²SCAN", "starting_structure": "a calculated one from the Alexandria database"}, "values": {"log_moment_slope_with_log_volume": 3.03, "hydrostatic_bulk_modulus_GPa": 179}, "ground_state": {"method": "r²SCAN", "program": "dft", "energy_above_hull_meV_per_atom": 24, "magnetic_order": "ferrimagnetic"}, "notes_on_the_results": {"notes": ["With 2% less and more volume (steps of 0.02 in ln V), and the shape and atoms relaxed, in the same magnetic order, the pressure changes by +3.77 and −3.41 GPa, which is a bulk modulus of 179 GPa. Each 1% of volume changes a by 0.36% and c by 0.29%.", "The integral of the spin density's size, which is 0.54 μB per atom, changes by −6.08% when squeezed and by +6.05% when stretched, so d ln m/d ln V is 3.03. The net moment changes by −0.009 and +0.004 μB per formula unit."]}, "run_times": {"this_property": ["r²SCAN relaxation in a fixed cell, 7 runs (20 atoms, 400 k-points, spin-polarised): from 34 s (1 step) to 60 s (3 steps) on 16 vCPUs (AMD EPYC), summing to 5.4 min."]}}